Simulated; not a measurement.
{"formula": "SrHfO3", "space_group": "Pnma", "property": "the band gap as a Kohn–Sham gap plus an explicit derivative discontinuity", "method": {"name": "the GLLB-SC potential, starting from the crystal as relaxed in r²SCAN", "program": "GPAW 26.7.0", "run_in": "GLLB-SC", "in_general": "Kuisma and colleagues' potential (2010) models exact exchange, and jumps when an electron is added. It runs self-consistently on the ground state's structure, in any antiferromagnetic order, without spin–orbit coupling. Against measured gaps (Tran and Blaha's list, 2017), at measured cells, ours err by 0.35 eV without bias for 29 common s–p semiconductors. They average 0.8 eV too high for 19 wide-gap insulators, and 0.9 too low for four copper(I) compounds. GPAW gives the levels and the discontinuity, and our own scripts find the band edges. Any check in JDFTx uses pseudopotentials from an atomic solver of our own, since it can't read GPAW's files."}, "structure": {"cell": {"a": 5.798, "b": 8.164, "c": 5.768}, "sites": [["Sr", "4c", 0.0264, 0.25, 0.4943], ["Hf", "4a", 0, 0, 0], ["O", "4c", 0.4849, 0.25, 0.5694], ["O", "8d", 0.2176, 0.5365, 0.7175]], "relaxed_in": "r²SCAN", "starting_structure": "a calculated one from the Materials Project"}, "values": {"band_gap_in_GLLB-SC_in_eV": 7.33, "excess_of_the_least_direct_gap_over_the_band_gap_in_GLLB-SC_in_eV": 0.02}, "notes_on_the_results": {"notes": ["Band gap in GLLB-SC, by GPAW, on the structure that r²SCAN gave: 7.33 eV, indirect, from a point near k = (0.47, 0.08, 0.47) to Γ. The least direct gap is 7.36 eV, at Γ. Here k is in the reciprocal axes of the conventional cell.", "The Kohn–Sham levels lie 5.69 eV apart, and the derivative discontinuity raises the empty ones by 1.64 eV.", "Band gap in r²SCAN itself, by our DFT code in the ground state: 4.78 eV, direct, at Γ."]}, "run_times": {"this_calculation": ["GPAW, GLLB-SC ground state and band-edge search (20 atoms, 36 k-points): 9.4 min on 16 vCPUs (AMD EPYC)."]}}